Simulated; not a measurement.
{"formula": "Ba(AsF6)2", "space_group": "P1", "property": "large polarons", "method": {"name": "r²SCAN+rVV10, by Fröhlich's model and Feynman's solution of it, from the band masses, the Born charges and the vibrations at Γ, with the response to a field in r²SCAN", "program": "dft", "known_error": "In our tests on six simple semiconductors and halides, the electrons' coupling lay within 20% of the value that follows from measurements in five (listed by Devreese, arXiv:cond-mat/0004497) and was half of it in CuCl (whose measured phonon we took from memory), and holes, edges of d or f bands and compounds of Pb, Bi or Po weren't tested."}, "notes": ["Spin–orbit coupling is left out. Where an edge is made of the levels of As, other than s levels, it can change that carrier's mass severalfold, and the other values change with the mass.", "Masses are in electron masses, at the polar phonons' energy from each band edge, and α is the Fröhlich coupling. The model leaves out short-range forces, which can trap a carrier whatever its α.", "Here k is in the reciprocal vectors of the cell that is given.", "The remaining notes are on the crystal's structure and ground state.", "The gap of a halide in r²SCAN+rVV10 is typically 25 to 35% too narrow, by our tests."], "caution": "Some of these results are doubtful; see the notes after them.", "structure": {"cell": {"a": 4.907, "b": 5.307, "c": 9.508, "alpha": 89.7, "beta": 104.37, "gamma": 117.48}, "sites": [["Ba", "1a", 0, 0, 0], ["As", "1a", 0.2495, 0.5433, 0.7354], ["As", "1a", 0.3627, 0.6747, 0.2629], ["F", "1a", 0.0426, 0.512, 0.0935], ["F", "1a", 0.3313, 0.8524, 0.8504], ["F", "1a", 0.1953, 0.2412, 0.6461], ["F", "1a", 0.1375, 0.4071, 0.348], ["F", "1a", 0.1862, 0.8836, 0.2862], ["F", "1a", 0.6294, 0.7476, 0.7139], ["F", "1a", 0.4489, 0.4612, 0.9035], ["F", "1a", 0.562, -0.0669, 0.1511], ["F", "1a", 0.5146, 0.4653, 0.2059], ["F", "1a", 0.676, 0.8453, 0.4116], ["F", "1a", 1.0668, 0.6446, 0.5895], ["F", "1a", 0.9018, 0.3549, 0.7907]], "relaxed_in": "r²SCAN+rVV10", "starting_structure": "a guess, made by putting other elements into another crystal's structure, and relaxing or resizing it with learned potentials"}, "values": {"electron_frohlich_coupling": 5.67, "electron_polaron_binding_meV": null, "electron_polaron_mass_m_e": null, "hole_frohlich_coupling": null, "hole_polaron_binding_meV": null, "hole_polaron_mass_m_e": null, "mean_longitudinal_polar_phonon_meV": 34}, "ground_state": {"method": "r²SCAN+rVV10", "program": "dft", "energy_above_hull_meV_per_atom": 0, "magnetic_order": "none"}, "notes_on_the_results": {"notes": ["ε∞ is 2.04 and ε₀ is 4.54, and 1/ε∞ − 1/ε₀, as a mean over directions, is 0.268. The longitudinal polar modes that screen most lie between 11 and 95 meV. One mean stands for them only roughly.", "Electrons, at Γ: the conductivity mass is 0.93, and α uses ⟨√m⟩² = 0.93. Summed over the polar modes, α is 5.67, and with a mean phonon of 34 meV the length √(ħ/2mω) is 11.0 Å. The polaron is bound by 212 meV, and its mass is 5.2. The polaron's binding and mass count as no value, since so strongly coupled a carrier may well trap itself and hop, which a large polaron's model doesn't describe.", "Holes, at the zone-boundary point k = (0, 0.5, −0.5): the conductivity mass is 15, and α uses ⟨√m⟩² = 24. Summed over the polar modes, α is 29.63, and with a mean phonon of 33 meV the length √(ħ/2mω) is 2.2 Å. The polaron is bound by 3180 meV, and its mass is 1200000. With the band's anisotropy, the coupling is taken to add to the polaron's mass as α = 44.93 would in a round band. By direction and band, the masses run from about 5.3 to 270 or more, so one mass stands for them only roughly. The polaron's binding and mass are unsure, since so strongly coupled a carrier may well trap itself and hop, which a large polaron's model doesn't describe. None of these numbers for the holes counts as a value, since in r²SCAN+rVV10 another valley at a point near k = (0.04, 0.31, −0.45), or a flat stretch of the band, lies within 0.05 eV of their edge, and the model leaves that out.", "The remaining notes are on the crystal's structure and ground state.", "The crystal's relaxation moved far from the starting structure."]}, "run_times": {"this_property": ["r²SCAN+rVV10 finite-difference Γ-point phonons with their ground state (15 atoms, 60 k-points): 5.1 min on 16 vCPUs (Intel Xeon).", "r²SCAN DFPT permittivity and Born charges with their ground state (15 atoms, 60 k-points, further k-points of its own for the field's response): 21 s on 16 vCPUs (Intel Xeon).", "r²SCAN+rVV10 single point with band energies, 4 runs (15 atoms, 60 k-points): from 10 s (bands at 37 k-points) to 31 s (bands at 189 k-points) on 16 vCPUs, summing to 73 s.", "Together these used 1.8 vCPU-hours."]}}